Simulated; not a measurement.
{"formula": "CuMg2F6", "space_group": "Cmce", "property": "orbital make-up of the electronic states", "method": {"name": "r²SCAN+U (U = 3 eV on Cu), with Löwdin's projections of the states", "program": "our DFT code", "known_error": "In our tests on eleven compounds of Cr to Ni, VASP's U, which acts on other orbitals than our DFT code's, gave the d states 1 to 9 points more of the valence edge, in one made the lowest empty state another band's, and moved the d states' centre up by up to 0.4 eV and the anion's p down by up to 0.6 in the five where those were compared, while another choice of orbitals often changes a share by 10 to 60% of itself."}, "notes": ["Our DFT code projects the states on free atoms' orbitals, made orthogonal by Löwdin's method, and our own script averages over energy, so counts and shares are approximate.", "A shell's centre is the mean energy of the middle 80% of its filled states, over all its element's atoms, and its marks are the means around their 10% and 90% points. Its count includes its share of the bonds, so a formally empty shell has one too.", "What a shell has below the lowest energy that is counted, as in the 2s bands of N, O and F, is left out, so its count can be short.", "Energies are from the valence-band top, and states are counted down to −12 eV. A shell may have gaps between its marks, so its centre is a mean and needn't be a level. Weight in a distant band can pull a mark far out, and the centre too.", "The U lowers the filled states of the shell that it acts on and raises the empty ones, so these figures depend on its size.", "The shares of the highest filled and the lowest empty state are means over any states that are degenerate with them. Those within 0.3 eV can differ, since a flatter band nearby can outweigh that state.", "The rest of the states lies in shells that aren't named, such as most elements' outer s, or in no orbital, as between the atoms. Most metals' empty p shells aren't projected on, so their neighbours' counts and shares take in part of that weight.", "The remaining notes are on the crystal's structure and ground state.", "In our tests on five chlorides and bromides, the gap in r²SCAN with a U was up to 1.5 eV too narrow. We have tested no fluoride, whose gap may be several eV too narrow.", "r²SCAN+U can choose the wrong magnetic order, or give one to a crystal that really has none."], "caution": "The crystal's structure or ground state is in some doubt; see the notes after the results.", "structure": {"cell": {"a": 14.865, "b": 5.263, "c": 4.889}, "sites": [["Cu", "4a", 0, 0, 0], ["Mg", "8d", 0.3333, 0, 0], ["F", "8e", 0.25, 0.1635, 0.25], ["F", "16g", 0.0887, 0.1618, 0.7793]], "relaxed_in": "r²SCAN+U (U = 3 eV on Cu)", "starting_structure": "a guess, made by putting other elements into another crystal's structure, and relaxing or resizing it with learned potentials"}, "values": {"filled_shells": {"Cu 3d": {"electrons_per_atom": 9.1, "centre_eV": -2.3, "lower_mark_eV": -4.8, "upper_mark_eV": -0.6}, "F 2p": {"electrons_per_atom": 5.8, "centre_eV": -2.38, "lower_mark_eV": -4.3, "upper_mark_eV": -0.9}}, "shares_within_0.3_eV_of_the_valence_band_top_percent": {"F 2p": 57, "Cu 3d": 41, "the rest": 2}, "shares_within_0.3_eV_of_the_conduction_band_bottom_percent": {"Cu 3d": 78, "F 2p": 20, "the rest": 3}, "shares_of_the_highest_filled_state_percent": {"F 2p": 76, "Cu 3d": 23, "the rest": 1}, "shares_of_the_lowest_empty_state_percent": {"Cu 3d": 78, "F 2p": 19, "the rest": 3}, "other_spins_edge_below_the_valence_band_top_eV": 0.02, "other_spins_edge_above_the_conduction_band_bottom_eV": 2.58, "top_and_bottom_have_opposite_spins": true}, "ground_state": {"method": "r²SCAN+U", "program": "our DFT code", "energy_above_hull_meV_per_atom": 85, "magnetic_order": "ferromagnetic", "kind_of_order_is_decided_in_this_method": false}, "notes_on_the_results": {"notes": ["The remaining notes are on the crystal's structure and ground state.", "Another structure of this formula, one from Alexandria in space group P4_2/mnm, lies 69 meV per atom below the crystal.", "The magnetic order is undecided, since the lowest states are too close to rank with confidence.", "The gap depends on the order: in r²SCAN+U and on the same k-points, another state, with opposed spins and no net moment, has a gap that is 0.12 eV wider.", "The electrons with a U may settle in several states, and this is the lowest that a search found in this cell."]}, "run_times": {"this_property": ["Our DFT code, r²SCAN+U single point with density of states (18 atoms, 5×5×5 k-mesh, 1,452-point k-mesh for the density of states, spin-polarised): 59 s on 16 vCPUs (AMD EPYC)."]}}